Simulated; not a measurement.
{"formula": "FeSn", "space_group": "Pmma", "property": "band gap", "method": {"name": "HSE06, without phonons or spin–orbit coupling", "program": "dft", "known_error": "In our tests HSE06 closed several narrow gaps, of up to 0.3 eV, and an optical one of 0.75 eV. A zero can also be false where the real crystal has a lower symmetry."}, "notes": ["The remaining notes are on the crystal's structure and ground state.", "r²SCAN puts the magnetic metals Cr, Fe and Co too low in energy beside many of their compounds, so one that has been made can seem unstable, most of all where that element is among its competing phases. r²SCAN puts grey tin, the reference for Sn, about 0.1 eV per atom too far below white tin, the metal (against the real difference in Mehl et al., arXiv:2010.07168). So a metal's formation energy can be about 0.1 eV too high for each Sn atom, as our fit to measured intermetallics also finds, with a wide scatter. That changes its energy above the hull only where elemental Sn is a competing phase.", "r²SCAN can give a metal moments that are too large, or that the real one lacks, and can choose the wrong order."], "caution": "The crystal's structure or ground state is in some doubt; see the notes after the results.", "structure": {"cell": {"a": 5.072, "b": 3.997, "c": 7.292}, "sites": [["Fe", "2a", 0, 0, 0], ["Fe", "2f", 0.25, 0.5, 0.1214], ["Sn", "2e", 0.25, 0, 0.3705], ["Sn", "2f", 0.25, 0.5, 0.7607]], "relaxed_in": "r²SCAN", "starting_structure": "a calculated one from the Open Quantum Materials Database"}, "values": {"band_gap_eV": 0.0}, "measured": ["Measured on FeSn (P6/mmm): band gap 0 eV (metallic, no gap)."], "ground_state": {"method": "r²SCAN", "program": "dft", "energy_above_hull_meV_per_atom": 151, "band_gap_eV": 0.0, "band_gap_with_spin_orbit_eV": 0.0, "magnetic_order": "ferromagnetic"}, "notes_on_the_results": {"notes": ["Neither spin has a gap at the Fermi level in HSE06.", "The remaining notes are on the crystal's structure and ground state.", "Another structure of this formula, a measured one (COD 1523159) in space group P6/mmm, lies 83 meV per atom below the crystal."]}, "run_times": {"this_property": ["HSE06 single point with band energies (8 atoms, 108 k-points, bands at 11 k-points, spin-polarised): 43 s on 16 vCPUs (AMD EPYC).", "HSE06 single point (8 atoms, 108 k-points, spin-polarised): 44 s on 16 vCPUs (AMD EPYC).", "Together these used 23 vCPU-minutes."]}}